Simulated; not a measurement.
{"formula": "Sr2ZnGaN", "space_group": "P2_1/m", "property": "Bader charges", "method": {"name": "r²SCAN, with Bader's analysis of the density", "program": "our DFT code", "known_error": "In our tests on over 100 crystals, our DFT code's and VASP's mean charges of an element differed by 0.01 e in the median, and by about 0.3 e at most, in perchlorates, where our DFT code's match a calculation with all the electrons."}, "notes": ["A Bader charge is not an oxidation state: in a salt it's usually smaller, and in an alloy it also counts how the atoms share the space.", "Our own script averages the atoms' charges, and gives any maximum of the density on a bond between two like atoms of a non-metal or metalloid to those atoms.", "Electrons between the atoms, as in an electride, count as an atom's unless the density has a maximum there."], "caution": "The crystal's structure or ground state is in some doubt; see the notes after the results.", "values": {"mean_charges_e": {"Sr": 1.39, "Zn": -0.05, "Ga": -0.92, "N": -1.8}, "mean_basin_volumes_Å3": {"Sr": 20.4, "Zn": 22.2, "Ga": 37.4, "N": 19.0}}, "structure": {"cell": {"a": 7.441, "b": 3.857, "c": 8.884, "beta": 110.6}, "sites": [["Sr", "2e", 0.182, 0.25, 0.3753], ["Sr", "2e", 0.1906, 0.25, 0.971], ["Zn", "2e", 0.5523, 0.25, 0.7432], ["Ga", "2e", 0.6857, 0.25, 0.2911], ["N", "2e", 0.8278, 0.25, 0.8272]], "relaxed_in": "r²SCAN", "starting_structure": "a calculated one from the Alexandria database"}, "ground_state": {"method": "r²SCAN", "program": "our DFT code", "energy_above_hull_meV_per_atom": 84, "magnetic_order": "antiferromagnetic"}, "notes_on_the_results": {"notes": ["The remaining notes are on the crystal's structure and ground state.", "Only some starts reach its moments, and DFT often gives such a metal moments that the real one lacks, so this one's may not be real.", "In its magnetic order, a distortion strains the crystal by up to 0.4% and shifts atoms by up to 0.01 Å, which is averaged out in the structure that is given."]}, "run_times": {"this_property": ["Our DFT code, r²SCAN single point with Bader charges (20 atoms, 240 k-points, spin-polarised): 1.9 min on 16 vCPUs (AMD EPYC)."]}}